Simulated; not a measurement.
{"formula": "Cu3Zn(P2O7)2", "space_group": "P2_1/c", "property": "refractive index and optical absorption", "method": {"name": "r²SCAN by independent particles, moved to HSE06's gap, without excitons, local fields, phonons or spin–orbit coupling", "program": "dft", "known_error": "We have no test on magnets, and in our tests on 54 other crystals with direct gaps over 1.2 eV, it missed the refractive index measured below the gap by 3% on average."}, "notes": ["The onsets share the error of HSE06's gap. In our tests on nine magnetic oxides of copper, HSE06's gap was always wider than the measured one, by 1.4 eV on average.", "The remaining notes are on the crystal's structure and ground state.", "r²SCAN can choose the wrong magnetic order, or give one to a crystal that really has none."], "caution": "Some of these results are doubtful; see the notes after them.", "values": {"refractive_index_at_long_wavelengths": 1.72, "electronic_permittivity": 2.95, "refractive_index_at_589_nm": 1.74, "refractive_index_at_589_nm_by_polarisation": {"at 49° from a": 1.72, "along b": 1.73, "at 32° from c": 1.78}, "birefringence_at_long_wavelengths": 0.056, "birefringence_at_589_nm": 0.062, "abbe_number": 41, "onset_of_direct_absorption_at_1_per_μm_eV": 3.95, "onset_above_band_gap_eV": 0.02, "onset_of_direct_absorption_at_10_per_μm_eV": 4.4, "direct_absorption_at_589_nm_per_μm": 0, "efficiency_of_an_ideal_solar_cell_0.5_μm_thick_by_direct_absorption_percent": 0.0}, "structure": {"cell": {"a": 7.083, "b": 7.808, "c": 9.255, "beta": 107.1}, "sites": [["Cu", "2a", 0, 0, 0], ["Cu", "4e", 0.1724, 0.1339, 0.5035], ["Zn", "2b", 0.5, 0, 0], ["P", "4e", 0.1157, 0.7147, 0.8016], ["P", "4e", 0.4276, 0.0395, 0.3007], ["O", "4e", 0.0088, 0.5955, 0.8786], ["O", "4e", 0.0259, 0.7108, 0.6275], ["O", "4e", 0.1494, 0.6088, 0.374], ["O", "4e", 0.3335, 0.6408, 0.8272], ["O", "4e", 0.3455, 0.1795, 0.3789], ["O", "4e", 0.3541, 0.5126, 0.1453], ["O", "4e", 0.357, 0.0713, 0.1276]], "relaxed_in": "r²SCAN", "starting_structure": "a calculated one from the Materials Project"}, "ground_state": {"method": "r²SCAN", "program": "dft", "energy_above_hull_meV_per_atom": 52, "magnetic_order": "antiferromagnetic"}, "notes_on_the_results": {"notes": ["Every transition is moved up by 2.74 eV, which makes the least direct gap 3.94 eV, as in HSE06. That is also its band gap, to within 0.02 eV.", "The transition across r²SCAN's least direct gap is forbidden or nearly so: its Kane energy 2|p|²/m is under 0.01 eV. No transition at that point up to 3.0 eV higher has a mean Kane energy of 1 eV.", "Some polarisation reaches 1 per μm at 3.94 eV, but from 4.05 to 4.25 eV none does, and only at 4.52 eV do they all. The first polarisation lies at 3° from c and the last nearly perpendicular to the bc plane, 89° apart. In between, the strongest absorption falls back to 0.00 per μm, at 4.16 eV.", "Up to 11 eV, the mean ε₂, smoothed by 0.1 eV, has peaks of 0.73 at 4.5 eV, 0.76 at 5.0 eV and 1.1 at 6.6 eV.", "The shift exceeds the gap that it corrects, so the strength of the absorption near the edge is uncertain. Where that absorption is strong, the index is uncertain too, even at long wavelengths. In a magnet one shift for all transitions is crude, and those within an ion's own shell, which colour many such crystals, are missing.", "A weaker band lies below the main absorption, and the onset at 1 per μm may be either's.", "The remaining notes are on the crystal's structure and ground state.", "Without a U, the gap in r²SCAN of a compound with moments on an open d shell can be several times too narrow."]}, "run_times": {"this_property": ["HSE06 single point with band energies (88 atoms, 9 k-points, bands at 2 k-points, spin-polarised): 1.7 min on 32 vCPUs (AMD EPYC).", "r²SCAN single point with independent-particle optics (88 atoms, 48 k-points, 24-point k-mesh for the optics, 572 bands, k·p interpolation between the k-points, spin-polarised): 3.9 min on 16 vCPUs (AMD EPYC).", "r²SCAN single point with independent-particle optics (88 atoms, 48 k-points, 1 k-point for the optics, 107 empty bands, spin-polarised): 4.5 min on 16 vCPUs (AMD EPYC).", "Together these used 3.1 vCPU-hours."]}}